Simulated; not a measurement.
{"formula": "NaPbMoF6", "space_group": "P-31c", "property": "effective masses", "method": {"name": "r²SCAN+U without spin–orbit coupling or phonons, as the bare bands' conductivity masses, averaged over each edge's carriers at 300 K", "program": "The DFT code and BoltzTraP2 26.3.1"}, "notes": ["A carrier's mass is the harmonic mean over directions.", "The distance to the next band is the least at one k-point, among the states within 0.1 eV of the edge.", "A density-of-states mass is that of one band with both spins which would hold as many carriers.", "Spin–orbit coupling on its heavy atoms can change the masses markedly.", "The moments are held in their order, which a real crystal may have lost at 300 K. Another order, even of nearly the same energy, can halve or double a heavy mass.", "These masses can depend strongly on the U, and with the same U two codes differed by a quarter in one of our tests. Real carriers in such a crystal may hop as small polarons, which are left out.", "Coordinates of k are in the reciprocal axes of the conventional cell.", "The remaining notes are on the crystal's structure and ground state.", "The gap in r²SCAN+U may be too narrow, but a U on Mo or W can also open a gap in a crystal that is really a metal.", "r²SCAN+U can choose the wrong magnetic order, or give one to a crystal that really has none."], "caution": "Some of these results are doubtful; see the notes after them.", "structure": {"cell": {"a": 5.721, "c": 10.18}, "sites": [["Na", "2c", "1/3", "2/3", 0.25], ["Pb", "2b", 0, 0, 0], ["Mo", "2d", "2/3", "1/3", 0.25], ["F", "12i", 0.027, 0.367, 0.639]], "relaxed_in": "r²SCAN+U (U = 2.7 eV on Mo)", "starting_structure": "a calculated one from the Alexandria database"}, "values": {"electron_mass_mₑ": 0.96, "electron_masses_by_direction_mₑ": {"in the ab plane": 1.1, "along c": 0.83}, "electron_density_of_states_mass_mₑ": 1.6, "effective_density_of_conduction_states_at_300_K_per_cm3": 4.9e+19, "conduction_bottom_at": "M", "distance_to_the_next_conduction_band_of_its_spin_eV": 0.42, "distance_to_the_conduction_bottom_of_the_other_spin_eV": 0.15, "hole_mass_mₑ": 3.4, "hole_masses_by_direction_mₑ": {"in the ab plane": 4.2, "along c": 2.5}, "hole_density_of_states_mass_mₑ": 3.0, "effective_density_of_valence_states_at_300_K_per_cm3": 1.3e+20, "valence_top_at": "near k = (0.66, −0.33, 0.32)", "distance_to_the_next_valence_band_of_its_spin_eV": 0.05, "distance_to_the_valence_top_of_the_other_spin_eV": 1.76}, "ground_state": {"method": "r²SCAN+U", "program": "dft", "energy_above_hull_meV_per_atom": 7, "magnetic_order": "ferromagnetic", "kind_of_order_is_decided_in_this_method": false}, "notes_on_the_results": {"notes": ["The remaining notes are on the crystal's structure and ground state.", "The magnetic order is undecided, since the lowest states are too close to rank with confidence.", "The gap depends on the order: in r²SCAN+U and on the same k-points, another state, with opposed spins and no net moment, has a gap that is 0.22 eV wider."], "on_the_method": {"known_error": "We have no test on magnets or on bands as narrow as its holes', whose masses depend strongly on the functional and the U, and whose real carriers often hop as small polarons."}}, "run_times": {"this_property": ["r²SCAN+U single point with band energies, 6 runs (18 atoms, 196 k-points, spin-polarised): from 7 s (bands at 1 k-point) to 39 s (bands at 180 k-points) on 16 vCPUs, summing to 2.1 min.", "BoltzTraP2, band interpolation and Boltzmann transport (18 atoms, 9 bands, 424 irreducible k-points): 10 s on 4 vCPUs (AMD EPYC).", "Together these used 35 vCPU-minutes."]}}